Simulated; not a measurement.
{"formula": "TiVO4", "space_group": "P1", "property": "refractive index and optical absorption", "method": {"name": "r²SCAN+U by independent particles, moved to HSE06's gap, without excitons, local fields, phonons or spin–orbit coupling", "program": "dft", "known_error": "We have no test on magnets, and in our tests on 54 other crystals with direct gaps over 1.2 eV, it missed the refractive index measured below the gap by 3% on average."}, "notes": ["HSE06 can hold up moments and open a false gap in a compound that is really a metal, as many with one d electron or a mixed valence are.", "The onsets share the error of HSE06's gap. In our tests on seven magnetic oxides of Ti or V, HSE06's gap was 0.9 to 2.2 eV wider than the measured one.", "Coordinates of k are in the reciprocal axes of the conventional cell.", "The remaining notes are on the crystal's structure and ground state.", "r²SCAN+U can choose the wrong magnetic order, or give one to a crystal that really has none.", "A U can give moments to a compound with one d electron that really has none, as it does the metal SrVO₃, and VO₂, whose ions really pair."], "caution": "Some of these results are doubtful; see the notes after them.", "values": {"refractive_index_at_long_wavelengths": 2.35, "electronic_permittivity": 5.51, "refractive_index_at_589_nm": 2.53, "refractive_index_at_589_nm_by_polarisation": {"at 38° from c": 2.33, "at 61° from c": 2.58, "at 28° from b": 2.66}, "birefringence_at_long_wavelengths": 0.203, "birefringence_at_589_nm": 0.334, "abbe_number": null, "onset_of_direct_absorption_at_1_per_μm_eV": 2.28, "onset_above_band_gap_eV": 0.07, "onset_of_direct_absorption_at_10_per_μm_eV": 2.78, "direct_absorption_at_589_nm_per_μm": 0, "efficiency_of_an_ideal_solar_cell_0.5_μm_thick_by_direct_absorption_percent": 15.9}, "structure": {"cell": {"a": 5.498, "b": 7.505, "c": 7.599, "alpha": 103.99, "beta": 101.98, "gamma": 110.32}, "sites": [["Ti", "1a", 0, 0, 0], ["Ti", "1a", 0.0182, 0.5133, 0.9964], ["Ti", "1a", 0.5097, 0.7589, 0.4852], ["Ti", "1a", 0.5066, 0.2552, 0.5117], ["V", "1a", 0.3954, 0.3338, 0.8935], ["V", "1a", 0.3974, 0.8363, 0.8767], ["V", "1a", 0.8915, 0.581, 0.392], ["V", "1a", 0.8988, 0.089, 0.3782], ["O", "1a", 0.0736, 0.7736, 0.9845], ["O", "1a", 0.085, 0.2673, 0.9741], ["O", "1a", 0.1788, 0.6976, 0.5967], ["O", "1a", 0.1894, 0.1264, 0.2757], ["O", "1a", 0.1931, 0.6186, 0.2687], ["O", "1a", 0.2077, 0.2118, 0.6145], ["O", "1a", 0.3229, 0.5681, 0.8958], ["O", "1a", 0.3276, 0.0521, 0.8886], ["O", "1a", 0.5679, 0.0199, 0.4812], ["O", "1a", 0.583, 0.5178, 0.4734], ["O", "1a", 0.6816, 0.8659, 0.7679], ["O", "1a", 0.6874, 0.4523, 0.1037], ["O", "1a", 0.7007, 0.9572, 0.1032], ["O", "1a", 0.7059, 0.3795, 0.7747], ["O", "1a", 0.8208, 0.8165, 0.3941], ["O", "1a", 0.8271, 0.3037, 0.3921]], "relaxed_in": "r²SCAN+U (U = 1.4 eV on Ti and 1 eV on V)", "starting_structure": "a calculated one from the Materials Project"}, "ground_state": {"method": "r²SCAN+U", "program": "dft", "energy_above_hull_meV_per_atom": 28, "magnetic_order": "ferromagnetic"}, "notes_on_the_results": {"notes": ["Every transition is moved up by 1.44 eV, which makes the least direct gap 2.25 eV, as in HSE06. The band gap in HSE06 is 2.22 eV, and without phonons nothing is absorbed between the two.", "The transition across r²SCAN+U's least direct gap, at the zone-boundary point k = (0.5, 0, −0.5), is forbidden or nearly so: its Kane energy 2|p|²/m is under 0.01 eV. The first transition at that point whose mean Kane energy is 1 eV or more lies 2.57 eV higher.", "Some polarisation reaches 1 per μm at 2.26 eV, and at 2.78 eV all of them do, a spread of 0.52 eV. The first polarisation lies at 13° from b and the last at 31° from a, 86° apart.", "Up to 9 eV, the mean ε₂, smoothed by 0.1 eV, has peaks of 2.0 at 2.9 eV and 7.0 at 6.1 eV.", "The mean index rises by 0.1576 from 656 to 486 nm, for an Abbe number of 9.7, which doesn't count, since the crystal absorbs at or near those wavelengths.", "Sunlight (AM1.5G) offers 10.3 mA/cm² above the band gap of 2.22 eV, of which a film 500 nm thick on a mirror, with no reflection at its front, absorbs 9.0. With only the radiative loss of a perfect absorber with that gap, a film's efficiency would be 15.9%. That is as uncertain as the absorption near the edge.", "The shift exceeds the gap that it corrects, so the strength of the absorption near the edge is uncertain. Where that absorption is strong, the index is uncertain too, even at long wavelengths. In a magnet one shift for all transitions is crude, and those within an ion's own shell, which colour many such crystals, are missing.", "The remaining notes are on the crystal's structure and ground state.", "Another structure of this formula, one from Alexandria in space group C2/m, lies 23 meV per atom below the crystal."]}, "run_times": {"this_property": ["HSE06 single point with band energies (24 atoms, 36 k-points, bands at 7 k-points, spin-polarised): 2.0 min on 16 vCPUs (AMD EPYC).", "r²SCAN+U single point with independent-particle optics (24 atoms, 144 k-points, 203 bands, k·p interpolation between the k-points, spin-polarised): 3.4 min on 16 vCPUs (AMD EPYC).", "r²SCAN+U single point with independent-particle optics (24 atoms, 144 k-points, 1 k-point for the optics, 70 empty bands, spin-polarised): 2.9 min on 16 vCPUs (AMD EPYC).", "Together these used 2.2 vCPU-hours."]}}